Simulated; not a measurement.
{"series": "N on O's site in BeO, at each charge, as a scatterer of heat", "what_changes": "the charge", "about": "These values are gathered from the members' own records, and the series may have further members that aren't given here. A pair of members is compared in the methods that have both. The methods disagree on it if two put it in opposite orders, each by more than any stated margin, and it's otherwise too close to tell if one is within that margin. Signs are counted likewise. A percentage is null where the mean size is within the margin. Agreement between methods doesn't show that they're right.", "quantities": [{"quantity": "the thermal resistivity that 1e20 defects per cm³ add at 300 K, in m K/kW", "methods_and_checks": ["Each value is from VASP's force constants in that method, our T-matrix for one defect, and phono3py's Boltzmann equation, with our own sum over the three lowest branches. HSE06 and PBEsol take part of their force constants from r²SCAN, so the three aren't independent. Scattering by free carriers is left out, and for dopants that give them the measured added resistivity is typically four times r²SCAN's. For other impurities r²SCAN's is typically off by a factor of 1.6, either way. Both missed our pass mark of 1.5. Defects nearly always lower the conductivity, so the tally of signs says little here."], "members": [{"member": "a charge of 0", "r²SCAN": 2.12, "HSE06": 1.97, "PBEsol": 2.67}, {"member": "a charge of −1", "r²SCAN": 0.545, "HSE06": 0.474, "PBEsol": 0.441}], "agreement": {"all methods": {"on_each_member's_sign": {"agree": 2, "disagree": 0}, "on_each_pair's_order": {"agree": 1, "disagree": 0}}, "HSE06 against r²SCAN": {"on_each_member's_sign": {"agree": 2, "disagree": 0}, "on_each_pair's_order": {"agree": 1, "disagree": 0}, "mean_difference": -0.111, "mean_absolute_difference_as_percent_of_the_mean_size": 8.3, "mean_absolute_difference_in_changes_between_members_as_percent_of_their_mean_size": 5.0}, "PBEsol against r²SCAN": {"on_each_member's_sign": {"agree": 2, "disagree": 0}, "on_each_pair's_order": {"agree": 1, "disagree": 0}, "mean_difference": 0.223, "mean_absolute_difference_as_percent_of_the_mean_size": 24.5, "mean_absolute_difference_in_changes_between_members_as_percent_of_their_mean_size": 41.5}}}, {"quantity": "the fall in the conductivity, as a mean over directions, at 300 K with 1e20 defects per cm³, in per cent", "methods_and_checks": ["Each value is from VASP's force constants in that method, our T-matrix for one defect, and phono3py's Boltzmann equation, with our own sum over the three lowest branches. HSE06 and PBEsol take part of their force constants from r²SCAN, so the three aren't independent. Scattering by free carriers is left out, and for dopants that give them the measured added resistivity is typically four times r²SCAN's. For other impurities r²SCAN's is typically off by a factor of 1.6, either way. Both missed our pass mark of 1.5. Defects nearly always lower the conductivity, so the tally of signs says little here."], "members": [{"member": "a charge of 0", "r²SCAN": 42.4, "HSE06": 42.6, "PBEsol": 49.4}, {"member": "a charge of −1", "r²SCAN": 15.9, "HSE06": 15.2, "PBEsol": 13.9}], "agreement": {"margin": 1.0, "all methods": {"on_each_member's_sign": {"agree": 2, "disagree": 0}, "on_each_pair's_order": {"agree": 1, "disagree": 0}}, "HSE06 against r²SCAN": {"on_each_member's_sign": {"agree": 2, "disagree": 0}, "on_each_pair's_order": {"agree": 1, "disagree": 0}, "mean_difference": -0.25, "mean_absolute_difference_as_percent_of_the_mean_size": 1.5, "mean_absolute_difference_in_changes_between_members_as_percent_of_their_mean_size": 3.4}, "PBEsol against r²SCAN": {"on_each_member's_sign": {"agree": 2, "disagree": 0}, "on_each_pair's_order": {"agree": 1, "disagree": 0}, "mean_difference": 2.5, "mean_absolute_difference_as_percent_of_the_mean_size": 15.4, "mean_absolute_difference_in_changes_between_members_as_percent_of_their_mean_size": 34.0}}}, {"quantity": "the guest's mean stiffness against being moved alone, as a change in per cent from that of the atom that it replaces", "methods_and_checks": ["Each value is from VASP's force constants in that method, our T-matrix for one defect, and phono3py's Boltzmann equation, with our own sum over the three lowest branches. HSE06 and PBEsol take part of their force constants from r²SCAN, so the three aren't independent. Scattering by free carriers is left out, and for dopants that give them the measured added resistivity is typically four times r²SCAN's. For other impurities r²SCAN's is typically off by a factor of 1.6, either way. Both missed our pass mark of 1.5."], "members": [{"member": "a charge of 0", "r²SCAN": -4.0, "HSE06": -6.0, "PBEsol": -7.0}, {"member": "a charge of −1", "r²SCAN": 47.0, "HSE06": 43.0, "PBEsol": 43.0}], "agreement": {"margin": 2.0, "all methods": {"on_each_member's_sign": {"agree": 2, "disagree": 0}, "on_each_pair's_order": {"agree": 1, "disagree": 0}}, "HSE06 against r²SCAN": {"on_each_member's_sign": {"agree": 2, "disagree": 0}, "on_each_pair's_order": {"agree": 1, "disagree": 0}, "mean_difference": -3.0, "mean_absolute_difference_as_percent_of_the_mean_size": 11.8, "mean_absolute_difference_in_changes_between_members_as_percent_of_their_mean_size": 3.9}, "PBEsol against r²SCAN": {"on_each_member's_sign": {"agree": 2, "disagree": 0}, "on_each_pair's_order": {"agree": 1, "disagree": 0}, "mean_difference": -3.5, "mean_absolute_difference_as_percent_of_the_mean_size": 13.7, "mean_absolute_difference_in_changes_between_members_as_percent_of_their_mean_size": 2.0}}}]}